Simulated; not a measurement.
{"formula": "FeIr3Al2", "space_group": "P4/mmm", "property": "magnetic moments under pressure", "method": {"name": "r²SCAN, from cells of slightly less and more volume with the shape and atoms relaxed, at 0 K", "program": "dft", "known_error": "In our tests of r²SCAN on three strongly magnetic metals, the net moment's fall with pressure was within 12% of the measured one in two of them, but three times too small in YFe₂, and in 29 crystals whose d ln m/d ln V was 1 or more, another meta-GGA found no magnetic order in half, and typically differed by a factor of two in the rest."}, "notes": ["The values leave out spin–orbit coupling.", "The remaining notes are on the crystal's structure and ground state.", "r²SCAN puts the magnetic metals Cr, Fe and Co too low in energy beside many of their compounds, so one that has been made can seem unstable, most of all where that element is among its competing phases.", "r²SCAN can give a metal moments that are too large, or that the real one lacks, and can choose the wrong order."], "structure": {"cell": {"a": 2.99, "c": 9.036}, "sites": [["Fe", "1a", 0, 0, 0], ["Ir", "1d", 0.5, 0.5, 0.5], ["Ir", "2h", 0.5, 0.5, 0.1698], ["Al", "2g", 0, 0, 0.3325]], "relaxed_in": "r²SCAN", "starting_structure": "a calculated one from the Alexandria database"}, "values": {"log_moment_slope_with_log_volume": 0.39, "hydrostatic_bulk_modulus_GPa": 251}, "ground_state": {"method": "r²SCAN", "program": "dft", "energy_above_hull_meV_per_atom": 15, "magnetic_order": "ferromagnetic"}, "notes_on_the_results": {"notes": ["With 2% less and more volume (steps of 0.02 in ln V), and the shape and atoms relaxed, in the same magnetic order, the pressure changes by +5.24 and −4.79 GPa, which is a bulk modulus of 251 GPa. Each 1% of volume changes a by 0.33% and c by 0.33%.", "The integral of the spin density's size, which is 0.78 μB per atom, changes by −0.79% when squeezed and by +0.76% when stretched, so d ln m/d ln V is 0.39. The net moment changes by −0.021 and +0.018 μB per formula unit."]}, "run_times": {"this_property": ["r²SCAN relaxation in a fixed cell, 7 runs (6 atoms, 1,152 k-points, spin-polarised): from 8 s (2 steps) to 19 s (4 steps) on 16 vCPUs, summing to 95 s."]}}